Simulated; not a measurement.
{"material": "AuIn₂ on Si(001)", "family": "metallic compounds on silicon and germanium", "design": {"semiconductor": "Si", "face": "(001)", "contact": "AuIn2"}, "name": "AuIn₂ on Si(001)", "semiconductor": "Si", "semiconductor_face": "(001)", "contact": "AuIn2", "contact_structure": "relaxed from COD 9009001", "contact_space_group": "Fm-3m", "spin": "none, so any magnetic order is left out", "terminating_element": null, "segregated_element": null, "method": "Periodic cells of alternating semiconductor and contact, each with two interfaces and its own orientation of the contact, which takes the strain. The learned potential PET-MAD chose each cell's endings and arrangement. Our DFT code then relaxed all but the semiconductor's middle in r²SCAN (PAW, 480 eV). A barrier joins r²SCAN's Fermi level to the bulk's HSE06 band edges through the electrostatic potential in that middle, with spin–orbit coupling in the valence edge. It and the interface energy are means of the cell's two interfaces. The interface energy is against the bulk semiconductor and the strained contact, whose strain energy is the learned potential's, at the chemical potentials given, which are in the middle of any range that is left free, and against the pure element for any added atoms. That with no reservoir has each cell at the potentials that favour it least, of those that the two crystals allow. A relaxation has settled once its forces are under 0.12 eV/Å and the next step promises under 0.03 eV, or once they are under 0.35 eV/Å and two steps have gained under 0.03 eV.", "check_against_measurements": {"summary": "This method failed its comparison with measurements on such contacts. Against published barriers of 12 compound contacts on Si and Ge, half of them sputtered nitrides and most with one reading, it was 0.30 eV off (root mean square). The difference between two contacts was 0.36 eV off, which is worse than the 0.26 eV of predicting none, and had the right sign in only 7 of 18 pairs that differ by 0.2 eV or more. Three of the nitrides, including the worst miss, had an amorphous layer at the interface, which the calculation lacks, but it fails without them too. SiGe and interface energies are unchecked. So these values are this method's, and aren't known to be a real contact's.", "properties": {}}, "notes": ["every interface is clean and at 0 K; the search lets the outer 3 to 4 Å of each crystal mix, which for a reactive metal can take up most or all of the contact, as that may be only 11 Å thick", "the search is short and can miss the lowest arrangement, and the barriers have no image lowering or band bending", "the k-mesh is shifted to leave out the zone's centre, so states at a band's very edge aren't sampled; a negative barrier means that the Fermi level lies in the band, and its size is rough", "VASP supplied the band edges' small steps from the k-mesh to the true extrema, and the spin–orbit shift"], "electron_barrier_eV": 0.67, "hole_barrier_eV": 0.45, "hse06_band_gap_eV": 1.12, "interface_energy_J_per_m2": 0.76, "interface_energy_with_no_reservoir_J_per_m2": 0.81, "values_are": "means over the cells", "cells_without_a_result": 0, "barrier_standard_error_eV": 0.1, "barrier_standard_error_is": "from the 0.14 eV by which such a contact's cells usually scatter", "chemical_potentials_against_the_elements_eV": {"Si": 0.0, "Au": -0.47, "In": -0.23}, "cells": [{"contact_face": "(110)", "contact_strains_percent": [1.4, -4.4], "area_angstrom2": 88.8, "formula": "Au18In36Si108", "electron_barrier_eV": 0.58, "hole_barrier_eV": 0.54, "interface_energy_J_per_m2": 0.63, "k_mesh": [4, 2, 1], "largest_force_eV_per_angstrom": 0.019, "relaxation_settled": true, "thickest_mixed_layer_angstrom": 0.0, "contact_atoms": 54, "contact_atoms_over_3.6_angstrom_from_the_semiconductors": 36, "structure_from_the_learned_potential": {"lattice_angstrom": [[7.693, 0.0, 0.0], [0.0, 11.539, 0.0], [2.521, -1.922, 39.29]], "species": ["In", "In", "In", "Au", "In", "Au", "In", "In", "Au", "In", "In", "Au", "Au", "Au", "In", "In", "In", "In", "Si", "Si", "Si", "Si", "Si", "Si", "Si", "Si", "Si", "Si", "Si", "Si", "Si", "Si", "Si", "Si", "Si", "Si", "Si", "Si", "Si", "Si", "Si", "Si", "Si", "Si", "Si", "Si", "Si", "Si", "Si", "Si", "Si", "Si", "Si", "Si", "Si", "Si", "Si", "Si", "Si", "Si", "Si", "Si", "Si", "Si", "Si", "Si", "Si", "Si", "Si", "Si", "Si", "Si", "Si", "Si", "Si", "Si", "Si", "Si", "Si", "Si", "Si", "Si", "Si", "Si", "Si", "Si", "Si", "Si", "Si", "Si", "Si", "Si", "Si", "Si", "Si", "Si", "Si", "Si", "Si", "Si", "Si", "Si", "Si", "Si", "Si", "Si", "Si", "Si", "Si", "Si", "Si", "Si", "Si", "Si", "Si", "Si", "Si", "Si", "Si", "Si", "Si", "Si", "Si", "Si", "Si", "Si", "In", "In", "In", "In", "Au", "Au", "Au", "In", "In", "Au", "In", "In", "Au", "In", "Au", "In", "In", "In", "In", "In", "In", "In", "In", "In", "Au", "Au", "Au", "In", "In", "In", "In", "In", "In", "Au", "Au", "Au"], "cartesian_positions_angstrom": [[4.506, 6.767, -16.099], [7.059, 8.636, -16.097], [7.106, 2.835, -16.072], [4.445, 3.836, -16.154], [4.461, 1.024, -16.079], [7.13, 0.027, -16.15], [2.035, 10.571, -16.022], [1.841, 4.827, -16.011], [1.934, 7.697, -16.08], [5.694, 4.904, -13.93], [5.87, 10.511, -13.93], [5.789, 7.707, -13.695], [0.567, 3.854, -13.66], [3.301, 11.539, -13.665], [0.684, 0.963, -13.648], [3.192, 2.9, -13.662], [3.002, 8.722, -13.562], [0.876, 6.671, -13.546], [7.094, 3.82, -11.497], [4.456, 0.04, -11.495], [4.61, 3.837, -11.484], [6.942, 0.024, -11.478], [7.024, 7.68, -11.462], [4.524, 7.724, -11.466], [3.936, 5.767, -10.278], [7.612, 9.636, -10.272], [7.539, 5.748, -10.203], [4.008, 9.653, -10.201], [7.563, 1.921, -10.187], [3.985, 1.943, -10.189], [1.944, 9.622, -9.0], [1.911, 5.77, -9.002], [1.928, 1.926, -8.98], [5.725, 5.772, -8.732], [5.82, 9.626, -8.73], [5.773, 1.931, -8.685], [1.927, 7.695, -7.583], [1.939, 11.538, -7.573], [1.914, 3.854, -7.575], [5.771, 7.698, -7.41], [5.752, 3.863, -7.387], [5.79, 11.536, -7.386], [3.826, -0.004, -6.122], [3.799, 3.847, -6.117], [3.815, 7.697, -6.129], [0.051, 0.001, -6.118], [0.025, 3.852, -6.124], [0.036, 7.69, -6.13], [3.846, 1.923, -4.76], [3.846, 5.77, -4.76], [3.846, 9.616, -4.76], [0.0, 1.923, -4.76], [0.0, 5.77, -4.76], [0.0, 9.616, -4.76], [5.77, 9.616, -3.4], [5.77, 1.923, -3.4], [5.77, 5.77, -3.4], [1.923, 9.616, -3.4], [1.923, 1.923, -3.4], [1.923, 5.77, -3.4], [5.77, 11.539, -2.04], [5.77, 3.846, -2.04], [5.77, 7.693, -2.04], [1.923, 11.539, -2.04], [1.923, 3.846, -2.04], [1.923, 7.693, -2.04], [0.0, 7.693, -0.68], [0.0, 0.0, -0.68], [0.0, 3.846, -0.68], [3.846, 7.693, -0.68], [3.846, 0.0, -0.68], [3.846, 3.846, -0.68], [0.0, 9.616, 0.68], [0.0, 1.923, 0.68], [0.0, 5.77, 0.68], [3.846, 9.616, 0.68], [3.846, 1.923, 0.68], [3.846, 5.77, 0.68], [1.923, 5.77, 2.04], [1.923, 9.616, 2.04], [1.923, 1.923, 2.04], [5.77, 5.77, 2.04], [5.77, 9.616, 2.04], [5.77, 1.923, 2.04], [1.923, 7.693, 3.4], [1.923, 11.539, 3.4], [1.923, 3.846, 3.4], [5.77, 7.693, 3.4], [5.77, 11.539, 3.4], [5.77, 3.846, 3.4], [3.846, 3.846, 4.76], [3.846, 7.693, 4.76], [3.846, 0.0, 4.76], [0.0, 3.846, 4.76], [0.0, 7.693, 4.76], [0.0, 0.0, 4.76], [3.868, 5.774, 6.123], [3.88, 9.612, 6.13], [3.894, 1.923, 6.117], [7.641, 5.769, 6.118], [7.656, 9.619, 6.13], [7.667, 1.918, 6.122], [1.94, 1.911, 7.384], [1.902, 5.777, 7.385], [1.921, 9.611, 7.407], [5.755, 5.767, 7.576], [5.779, 1.917, 7.575], [5.767, 9.61, 7.586], [1.922, 3.843, 8.684], [1.965, -0.0, 8.727], [1.872, 7.685, 8.731], [5.766, 3.841, 8.984], [5.78, -0.001, 8.999], [5.75, 7.683, 9.002], [0.131, 3.851, 10.184], [3.708, 3.829, 10.189], [0.15, 0.023, 10.198], [3.685, 7.655, 10.203], [3.755, 0.004, 10.27], [0.08, 7.672, 10.274], [0.668, 9.631, 11.455], [3.163, 9.588, 11.459], [3.084, 1.93, 11.478], [0.748, 5.743, 11.48], [0.599, 1.948, 11.49], [3.234, 5.728, 11.497], [4.696, 8.577, 13.551], [6.83, 10.618, 13.554], [7.016, 4.807, 13.647], [4.513, 2.866, 13.652], [7.13, 1.899, 13.655], [4.391, 5.756, 13.667], [1.919, 9.603, 13.694], [2.007, 0.87, 13.922], [1.827, 6.804, 13.935], [5.757, 9.608, 16.087], [5.654, 6.736, 16.019], [5.853, 0.941, 16.008], [3.253, 1.938, 16.151], [0.585, 2.933, 16.064], [0.565, 5.744, 16.153], [3.229, 4.748, 16.082], [3.186, 10.545, 16.097], [0.635, 8.677, 16.099], [1.842, 6.768, 18.458], [4.44, 2.919, 18.496], [6.985, 10.626, 18.458], [4.527, 8.604, 18.462], [7.058, 4.768, 18.488], [1.962, 0.924, 18.455], [4.453, 5.769, 18.458], [7.051, 1.922, 18.434], [1.91, 9.613, 18.457], [5.686, 6.783, 20.83], [0.562, 2.924, 20.83], [3.157, 10.619, 20.801], [0.679, 8.618, 20.833], [3.23, 4.761, 20.834], [5.778, 0.928, 20.792], [0.617, 5.774, 20.836], [3.17, 1.926, 20.855], [5.765, 9.618, 20.838]]}, "structure_relaxed_in_r2scan": {"lattice_angstrom": [[7.693, 0.0, 0.0], [0.0, 11.539, 0.0], [2.529, -1.942, 39.334]], "species": ["In", "In", "In", "Au", "In", "Au", "In", "In", "Au", "In", "In", "Au", "Au", "Au", "In", "In", "In", "In", "Si", "Si", "Si", "Si", "Si", "Si", "Si", "Si", "Si", "Si", "Si", "Si", "Si", "Si", "Si", "Si", "Si", "Si", "Si", "Si", "Si", "Si", "Si", "Si", "Si", "Si", "Si", "Si", "Si", "Si", "Si", "Si", "Si", "Si", "Si", "Si", "Si", "Si", "Si", "Si", "Si", "Si", "Si", "Si", "Si", "Si", "Si", "Si", "Si", "Si", "Si", "Si", "Si", "Si", "Si", "Si", "Si", "Si", "Si", "Si", "Si", "Si", "Si", "Si", "Si", "Si", "Si", "Si", "Si", "Si", "Si", "Si", "Si", "Si", "Si", "Si", "Si", "Si", "Si", "Si", "Si", "Si", "Si", "Si", "Si", "Si", "Si", "Si", "Si", "Si", "Si", "Si", "Si", "Si", "Si", "Si", "Si", "Si", "Si", "Si", "Si", "Si", "Si", "Si", "Si", "Si", "Si", "Si", "In", "In", "In", "In", "Au", "Au", "Au", "In", "In", "Au", "In", "In", "Au", "In", "Au", "In", "In", "In", "In", "In", "In", "In", "In", "In", "Au", "Au", "Au", "In", "In", "In", "In", "In", "In", "Au", "Au", "Au"], "cartesian_positions_angstrom": [[4.501, 6.756, -16.117], [7.064, 8.65, -16.11], [7.098, 2.853, -16.098], [4.426, 3.807, -16.168], [4.445, 1.004, -16.112], [7.105, 0.038, -16.177], [2.017, 10.586, -16.021], [1.842, 4.81, -15.998], [1.938, 7.701, -16.084], [5.673, 4.9, -13.932], [5.865, 10.501, -13.936], [5.784, 7.7, -13.717], [0.547, 3.851, -13.669], [3.303, 11.552, -13.667], [0.663, 0.978, -13.684], [3.192, 2.877, -13.671], [2.995, 8.732, -13.545], [0.877, 6.67, -13.543], [7.071, 3.826, -11.487], [4.48, 0.035, -11.486], [4.594, 3.832, -11.486], [6.95, 0.019, -11.484], [7.014, 7.679, -11.449], [4.532, 7.716, -11.452], [3.933, 5.757, -10.271], [7.614, 9.636, -10.267], [7.54, 5.745, -10.192], [4.008, 9.648, -10.196], [7.566, 1.918, -10.187], [3.982, 1.937, -10.182], [1.945, 9.622, -8.994], [1.91, 5.77, -8.993], [1.926, 1.924, -8.973], [5.721, 5.768, -8.729], [5.822, 9.625, -8.728], [5.774, 1.926, -8.686], [1.924, 7.696, -7.588], [1.937, 11.535, -7.574], [1.914, 3.853, -7.576], [5.771, 7.696, -7.411], [5.752, 3.86, -7.388], [5.793, 11.533, -7.387], [3.824, -0.003, -6.124], [3.797, 3.846, -6.118], [3.812, 7.697, -6.13], [0.052, 0.001, -6.116], [0.027, 3.851, -6.123], [0.036, 7.69, -6.13], [3.846, 1.923, -4.76], [3.846, 5.77, -4.76], [3.846, 9.616, -4.76], [0.0, 1.923, -4.76], [0.0, 5.77, -4.76], [0.0, 9.616, -4.76], [5.77, 9.616, -3.4], [5.77, 1.923, -3.4], [5.77, 5.77, -3.4], [1.923, 9.616, -3.4], [1.923, 1.923, -3.4], [1.923, 5.77, -3.4], [5.77, 11.539, -2.04], [5.77, 3.846, -2.04], [5.77, 7.693, -2.04], [1.923, 11.539, -2.04], [1.923, 3.846, -2.04], [1.923, 7.693, -2.04], [0.0, 7.693, -0.68], [0.0, 0.0, -0.68], [0.0, 3.846, -0.68], [3.846, 7.693, -0.68], [3.846, 0.0, -0.68], [3.846, 3.846, -0.68], [0.0, 9.616, 0.68], [0.0, 1.923, 0.68], [0.0, 5.77, 0.68], [3.846, 9.616, 0.68], [3.846, 1.923, 0.68], [3.846, 5.77, 0.68], [1.923, 5.77, 2.04], [1.923, 9.616, 2.04], [1.923, 1.923, 2.04], [5.77, 5.77, 2.04], [5.77, 9.616, 2.04], [5.77, 1.923, 2.04], [1.923, 7.693, 3.4], [1.923, 11.539, 3.4], [1.923, 3.846, 3.4], [5.77, 7.693, 3.4], [5.77, 11.539, 3.4], [5.77, 3.846, 3.4], [3.846, 3.846, 4.76], [3.846, 7.693, 4.76], [3.846, 0.0, 4.76], [0.0, 3.846, 4.76], [0.0, 7.693, 4.76], [0.0, 0.0, 4.76], [3.87, 5.772, 6.124], [3.881, 9.612, 6.13], [3.895, 1.924, 6.117], [7.64, 5.769, 6.116], [7.657, 9.619, 6.13], [7.666, 1.919, 6.123], [1.941, 1.911, 7.387], [1.9, 5.777, 7.386], [1.922, 9.613, 7.41], [5.756, 5.772, 7.575], [5.779, 1.916, 7.574], [5.768, 9.612, 7.587], [1.919, 3.844, 8.684], [1.971, 0.002, 8.727], [1.87, 7.684, 8.726], [5.767, 3.843, 8.972], [5.783, -0.001, 8.991], [5.748, 7.686, 8.993], [0.128, 3.852, 10.184], [3.711, 3.833, 10.18], [0.153, 0.024, 10.19], [3.684, 7.66, 10.194], [3.76, 0.012, 10.268], [0.078, 7.672, 10.265], [0.678, 9.629, 11.446], [3.161, 9.593, 11.449], [3.1, 1.938, 11.481], [0.743, 5.75, 11.483], [0.622, 1.944, 11.483], [3.213, 5.734, 11.485], [4.702, 8.576, 13.536], [6.82, 10.637, 13.542], [7.032, 4.793, 13.679], [4.504, 2.894, 13.666], [7.147, 1.918, 13.664], [4.393, 5.758, 13.663], [1.911, 9.612, 13.712], [2.023, 0.873, 13.924], [1.834, 6.812, 13.933], [5.754, 9.608, 16.076], [5.677, 6.726, 16.014], [5.852, 0.961, 15.991], [3.269, 1.967, 16.16], [0.596, 2.921, 16.089], [0.589, 5.735, 16.169], [3.247, 4.77, 16.106], [3.194, 10.559, 16.111], [0.629, 8.662, 16.103], [1.854, 6.764, 18.477], [4.466, 2.917, 18.519], [6.968, 10.608, 18.452], [4.519, 8.621, 18.453], [7.062, 4.761, 18.502], [1.972, 0.924, 18.432], [4.474, 5.791, 18.491], [7.062, 1.896, 18.466], [1.894, 9.622, 18.465], [5.701, 6.756, 20.871], [0.555, 2.914, 20.891], [3.157, 10.616, 20.822], [0.674, 8.615, 20.846], [3.252, 4.769, 20.87], [5.755, 0.922, 20.803], [0.633, 5.758, 20.857], [3.157, 1.943, 20.854], [5.746, 9.587, 20.832]]}}, {"contact_face": "(111)", "contact_strains_percent": [-0.7, -4.4], "area_angstrom2": 88.8, "formula": "Au15In35Si114", "electron_barrier_eV": 0.76, "hole_barrier_eV": 0.36, "interface_energy_J_per_m2": 0.89, "k_mesh": [4, 2, 1], "largest_force_eV_per_angstrom": 0.031, "relaxation_settled": true, "thickest_mixed_layer_angstrom": 0.0, "contact_atoms": 50, "contact_atoms_over_3.6_angstrom_from_the_semiconductors": 39, "structure_from_the_learned_potential": {"lattice_angstrom": [[-7.693, 0.0, 0.0], [-3.846, -11.539, 0.0], [5.294, 5.376, 40.204]], "species": ["Au", "Au", "Au", "Au", "Au", "In", "In", "In", "In", "In", "In", "In", "In", "In", "In", "Si", "Si", "Si", "Si", "Si", "Si", "Si", "Si", "Si", "Si", "Si", "Si", "Si", "Si", "Si", "Si", "Si", "Si", "Si", "Si", "Si", "Si", "Si", "Si", "Si", "Si", "Si", "Si", "Si", "Si", "Si", "Si", "Si", "Si", "Si", "Si", "Si", "Si", "Si", "Si", "Si", "Si", "Si", "Si", "Si", "Si", "Si", "Si", "Si", "Si", "Si", "Si", "Si", "Si", "Si", "Si", "Si", "Si", "Si", "Si", "Si", "Si", "Si", "Si", "Si", "Si", "Si", "Si", "Si", "Si", "Si", "Si", "Si", "Si", "Si", "Si", "Si", "Si", "Si", "Si", "Si", "Si", "Si", "Si", "Si", "Si", "Si", "Si", "Si", "Si", "Si", "Si", "Si", "Si", "Si", "Si", "Si", "Si", "Si", "Si", "Si", "Si", "Si", "Si", "Si", "Si", "Si", "Si", "Si", "Si", "Si", "Si", "Si", "Si", "In", "In", "Au", "In", "In", "In", "Au", "Au", "Au", "Au", "In", "In", "In", "In", "In", "In", "In", "In", "In", "In", "Au", "Au", "Au", "Au", "Au", "In", "In", "In", "In", "In", "In", "In", "In", "In", "In"], "cartesian_positions_angstrom": [[-5.547, -7.288, -17.641], [-1.705, -0.386, -17.618], [-9.32, -9.615, -17.553], [-1.731, -4.92, -17.394], [-5.588, -2.793, -17.411], [-4.371, -0.47, -16.575], [-8.208, -7.23, -16.571], [-4.183, -9.604, -16.666], [-8.318, -2.592, -16.275], [-4.47, -5.097, -16.276], [-6.08, -8.147, -14.933], [-6.092, -11.062, -14.931], [-9.451, -9.61, -14.641], [-5.986, -2.469, -14.569], [-2.144, -5.216, -14.561], [-9.599, -7.445, -13.098], [-5.759, -0.233, -13.099], [-5.746, -6.836, -12.784], [-1.906, -0.836, -12.783], [-1.899, -3.276, -12.781], [-5.746, -4.397, -12.777], [-3.793, -7.564, -11.646], [-7.644, -0.109, -11.647], [-3.873, -0.131, -11.64], [-7.714, -7.543, -11.642], [-3.827, -3.835, -11.489], [-7.676, -3.839, -11.489], [-3.87, -9.607, -10.383], [-7.669, -9.607, -10.388], [-3.768, -5.757, -10.136], [-7.616, -1.918, -10.136], [-3.91, -1.925, -10.127], [-7.756, -5.751, -10.128], [-9.614, -9.611, -8.982], [-5.77, -9.611, -8.953], [-1.916, -1.921, -8.849], [-5.762, -5.761, -8.849], [-1.919, -5.764, -8.732], [-5.767, -1.919, -8.732], [-5.768, -11.512, -7.522], [-5.768, -7.71, -7.523], [-9.613, -7.743, -7.494], [-9.613, -11.481, -7.495], [-5.767, -3.867, -7.44], [-1.92, -3.817, -7.441], [-7.685, -7.707, -6.135], [-7.69, -3.846, -6.098], [-3.851, -7.708, -6.137], [-3.844, -3.845, -6.098], [-3.839, 0.016, -6.136], [-0.004, 0.016, -6.137], [-7.693, -5.77, -4.76], [-7.693, -1.923, -4.76], [-3.846, -5.77, -4.76], [-3.846, -1.923, -4.76], [-7.693, -9.616, -4.76], [-3.846, -9.616, -4.76], [-5.77, -9.616, -3.4], [-5.77, -5.77, -3.4], [-9.616, -9.616, -3.4], [-1.923, -5.77, -3.4], [-1.923, -1.923, -3.4], [-5.77, -1.923, -3.4], [-5.77, -7.693, -2.04], [-5.77, -3.846, -2.04], [-9.616, -7.693, -2.04], [-1.923, -3.846, -2.04], [-1.923, 0.0, -2.04], [-5.77, 0.0, -2.04], [0.0, 0.0, -0.68], [-3.846, -7.693, -0.68], [-3.846, 0.0, -0.68], [-7.693, -7.693, -0.68], [-7.693, -3.846, -0.68], [-3.846, -3.846, -0.68], [-3.846, -9.616, 0.68], [-3.846, -5.77, 0.68], [-7.693, -9.616, 0.68], [-7.693, -5.77, 0.68], [-7.693, -1.923, 0.68], [-3.846, -1.923, 0.68], [-5.77, -1.923, 2.04], [-9.616, -9.616, 2.04], [-1.923, -1.923, 2.04], [-5.77, -9.616, 2.04], [-5.77, -5.77, 2.04], [-1.923, -5.77, 2.04], [-5.77, 0.0, 3.4], [-9.616, -7.693, 3.4], [-1.923, 0.0, 3.4], [-5.77, -7.693, 3.4], [-5.77, -3.846, 3.4], [-1.923, -3.846, 3.4], [-3.846, -3.846, 4.76], [-3.846, 0.0, 4.76], [-7.693, -3.846, 4.76], [0.0, 0.0, 4.76], [-3.846, -7.693, 4.76], [-7.693, -7.693, 4.76], [-3.822, -1.924, 6.13], [-7.683, -9.619, 6.129], [-7.748, -1.924, 6.114], [-3.846, -9.62, 6.122], [-3.837, -5.768, 6.129], [-7.692, -5.767, 6.122], [-5.799, -1.927, 7.384], [-9.616, -9.557, 7.478], [-5.769, -5.837, 7.479], [-1.911, -5.685, 7.499], [-5.757, -9.709, 7.5], [-1.928, -1.928, 7.584], [-9.643, -11.549, 8.727], [-5.796, -3.846, 8.727], [-5.758, -7.807, 8.844], [-9.603, -7.588, 8.843], [-1.924, -0.021, 9.005], [-1.922, -3.836, 9.004], [-3.986, -0.045, 10.206], [-3.985, -3.816, 10.204], [-3.831, -7.671, 10.217], [-7.679, -7.731, 10.219], [-7.576, -0.01, 10.269], [-7.574, -3.851, 10.269], [-4.591, -5.752, 11.414], [-8.439, -9.651, 11.418], [-7.005, -5.832, 11.451], [-10.854, -9.57, 11.451], [-6.923, -1.931, 11.509], [-4.451, -1.932, 11.596], [-8.007, -10.814, 13.743], [-4.158, -4.594, 13.741], [-3.236, -1.936, 13.789], [-8.024, -1.936, 13.865], [-7.843, -6.496, 13.861], [-4.006, -8.919, 13.862], [-2.677, -6.643, 14.969], [-6.527, -8.773, 14.986], [-6.654, -4.182, 15.048], [-10.507, -11.226, 15.047], [-5.549, -11.344, 15.617], [-1.699, -4.069, 15.609], [-5.265, -1.932, 15.794], [-9.185, -8.919, 15.954], [-5.332, -6.495, 15.952], [-2.776, -6.573, 17.785], [-6.621, -4.224, 17.833], [-2.811, -1.898, 17.538], [-10.492, -11.17, 17.831], [-6.631, -8.84, 17.802], [-9.238, -8.864, 18.842], [-5.365, -6.556, 18.83], [-1.591, -4.19, 18.552], [-5.338, -1.918, 18.763], [-5.432, -11.179, 18.652], [-4.113, -4.22, 19.796], [-8.018, -1.918, 19.71], [-7.963, -11.161, 19.856], [-4.159, -8.91, 19.847], [-8.008, -6.506, 19.749], [-9.236, -8.885, 21.694], [-5.348, -6.603, 21.66], [-1.486, -4.226, 21.518], [-5.347, -1.872, 21.635], [-5.403, -11.147, 21.643]]}, "structure_relaxed_in_r2scan": {"lattice_angstrom": [[-7.693, 0.0, 0.0], [-3.846, -11.539, 0.0], [5.309, 5.378, 40.219]], "species": ["Au", "Au", "Au", "Au", "Au", "In", "In", "In", "In", "In", "In", "In", "In", "In", "In", "Si", "Si", "Si", "Si", "Si", "Si", "Si", "Si", "Si", "Si", "Si", "Si", "Si", "Si", "Si", "Si", "Si", "Si", "Si", "Si", "Si", "Si", "Si", "Si", "Si", "Si", "Si", "Si", "Si", "Si", "Si", "Si", "Si", "Si", "Si", "Si", "Si", "Si", "Si", "Si", "Si", "Si", "Si", "Si", "Si", "Si", "Si", "Si", "Si", "Si", "Si", "Si", "Si", "Si", "Si", "Si", "Si", "Si", "Si", "Si", "Si", "Si", "Si", "Si", "Si", "Si", "Si", "Si", "Si", "Si", "Si", "Si", "Si", "Si", "Si", "Si", "Si", "Si", "Si", "Si", "Si", "Si", "Si", "Si", "Si", "Si", "Si", "Si", "Si", "Si", "Si", "Si", "Si", "Si", "Si", "Si", "Si", "Si", "Si", "Si", "Si", "Si", "Si", "Si", "Si", "Si", "Si", "Si", "Si", "Si", "Si", "Si", "Si", "Si", "In", "In", "Au", "In", "In", "In", "Au", "Au", "Au", "Au", "In", "In", "In", "In", "In", "In", "In", "In", "In", "In", "Au", "Au", "Au", "Au", "Au", "In", "In", "In", "In", "In", "In", "In", "In", "In", "In"], "cartesian_positions_angstrom": [[-5.59, -7.274, -17.649], [-1.742, -0.392, -17.639], [-9.371, -9.638, -17.581], [-1.763, -4.951, -17.412], [-5.618, -2.775, -17.485], [-4.371, -0.491, -16.56], [-8.224, -7.262, -16.538], [-4.215, -9.609, -16.68], [-8.318, -2.587, -16.251], [-4.484, -5.076, -16.238], [-6.046, -8.141, -14.905], [-6.081, -11.068, -14.906], [-9.389, -9.612, -14.619], [-5.962, -2.5, -14.569], [-2.075, -5.197, -14.557], [-9.595, -7.444, -13.094], [-5.755, -0.248, -13.103], [-5.749, -6.841, -12.75], [-1.901, -0.838, -12.755], [-1.905, -3.271, -12.768], [-5.754, -4.411, -12.767], [-3.791, -7.577, -11.644], [-7.639, -0.103, -11.646], [-3.873, -0.128, -11.635], [-7.717, -7.554, -11.629], [-3.834, -3.841, -11.497], [-7.682, -3.841, -11.491], [-3.865, -9.612, -10.38], [-7.675, -9.612, -10.387], [-3.764, -5.758, -10.146], [-7.61, -1.922, -10.146], [-3.919, -1.933, -10.134], [-7.763, -5.749, -10.13], [-9.614, -9.612, -8.984], [-5.771, -9.613, -8.958], [-1.917, -1.923, -8.863], [-5.762, -5.762, -8.861], [-1.922, -5.763, -8.73], [-5.768, -1.922, -8.73], [-5.769, -11.516, -7.533], [-5.769, -7.711, -7.532], [-9.614, -7.744, -7.498], [-9.614, -11.482, -7.498], [-5.766, -3.873, -7.446], [-1.92, -3.813, -7.446], [-7.685, -7.708, -6.138], [-7.69, -3.847, -6.1], [-3.852, -7.709, -6.139], [-3.844, -3.845, -6.1], [-3.839, 0.016, -6.138], [-0.006, 0.017, -6.139], [-7.693, -5.77, -4.76], [-7.693, -1.923, -4.76], [-3.846, -5.77, -4.76], [-3.846, -1.923, -4.76], [-7.693, -9.616, -4.76], [-3.846, -9.616, -4.76], [-5.77, -9.616, -3.4], [-5.77, -5.77, -3.4], [-9.616, -9.616, -3.4], [-1.923, -5.77, -3.4], [-1.923, -1.923, -3.4], [-5.77, -1.923, -3.4], [-5.77, -7.693, -2.04], [-5.77, -3.846, -2.04], [-9.616, -7.693, -2.04], [-1.923, -3.846, -2.04], [-1.923, 0.0, -2.04], [-5.77, 0.0, -2.04], [0.0, 0.0, -0.68], [-3.846, -7.693, -0.68], [-3.846, 0.0, -0.68], [-7.693, -7.693, -0.68], [-7.693, -3.846, -0.68], [-3.846, -3.846, -0.68], [-3.846, -9.616, 0.68], [-3.846, -5.77, 0.68], [-7.693, -9.616, 0.68], [-7.693, -5.77, 0.68], [-7.693, -1.923, 0.68], [-3.846, -1.923, 0.68], [-5.77, -1.923, 2.04], [-9.616, -9.616, 2.04], [-1.923, -1.923, 2.04], [-5.77, -9.616, 2.04], [-5.77, -5.77, 2.04], [-1.923, -5.77, 2.04], [-5.77, 0.0, 3.4], [-9.616, -7.693, 3.4], [-1.923, 0.0, 3.4], [-5.77, -7.693, 3.4], [-5.77, -3.846, 3.4], [-1.923, -3.846, 3.4], [-3.846, -3.846, 4.76], [-3.846, 0.0, 4.76], [-7.693, -3.846, 4.76], [0.0, 0.0, 4.76], [-3.846, -7.693, 4.76], [-7.693, -7.693, 4.76], [-3.824, -1.923, 6.134], [-7.684, -9.618, 6.131], [-7.75, -1.924, 6.112], [-3.84, -9.619, 6.119], [-3.837, -5.769, 6.13], [-7.686, -5.767, 6.12], [-5.806, -1.925, 7.391], [-9.616, -9.558, 7.483], [-5.767, -5.832, 7.482], [-1.904, -5.691, 7.496], [-5.75, -9.699, 7.497], [-1.926, -1.925, 7.581], [-9.643, -11.544, 8.728], [-5.795, -3.846, 8.726], [-5.753, -7.797, 8.842], [-9.6, -7.593, 8.84], [-1.915, -0.015, 8.99], [-1.915, -3.836, 8.987], [-3.975, -0.038, 10.191], [-3.973, -3.816, 10.191], [-3.828, -7.664, 10.21], [-7.676, -7.726, 10.211], [-7.578, -0.008, 10.274], [-7.578, -3.847, 10.267], [-4.584, -5.751, 11.405], [-8.431, -9.642, 11.403], [-7.009, -5.828, 11.444], [-10.852, -9.561, 11.443], [-6.894, -1.931, 11.496], [-4.42, -1.926, 11.575], [-8.035, -10.838, 13.723], [-4.16, -4.579, 13.725], [-3.241, -1.934, 13.817], [-7.993, -1.928, 13.855], [-7.872, -6.455, 13.867], [-4.021, -8.957, 13.875], [-2.704, -6.62, 14.977], [-6.563, -8.8, 14.953], [-6.667, -4.172, 15.039], [-10.518, -11.241, 15.057], [-5.575, -11.376, 15.607], [-1.732, -4.028, 15.6], [-5.27, -1.939, 15.842], [-9.206, -8.919, 15.934], [-5.358, -6.512, 15.922], [-2.775, -6.56, 17.79], [-6.621, -4.212, 17.834], [-2.84, -1.901, 17.591], [-10.462, -11.164, 17.832], [-6.645, -8.829, 17.781], [-9.212, -8.859, 18.83], [-5.354, -6.56, 18.796], [-1.571, -4.184, 18.572], [-5.349, -1.92, 18.802], [-5.408, -11.17, 18.606], [-4.098, -4.23, 19.816], [-8.001, -1.906, 19.737], [-7.931, -11.16, 19.876], [-4.126, -8.919, 19.838], [-7.97, -6.505, 19.761], [-9.226, -8.884, 21.694], [-5.365, -6.601, 21.638], [-1.52, -4.217, 21.509], [-5.358, -1.876, 21.64], [-5.424, -11.133, 21.638]]}}], "notes_on_the_results": {"notes": ["the search could add or remove atoms at the chemical potentials given, as if from a reservoir, and the interface energy includes what that gained; had the two crystals been their only source, with pure elements left over, the same cells would give 0.81 J/m², or less if those elements reacted in turn"]}, "run_times": ["structure search with the learned potential PET-MAD, 2 runs (162 to 164 atoms): 939 to 1,011 s each on 16 vCPUs (AMD EPYC).", "r²SCAN relaxation in our DFT code, 2 runs (162 to 164 atoms): 113 to 143 s each on 16 vCPUs (AMD EPYC).", "r²SCAN single point in our DFT code (162 atoms): 402 s on 16 vCPUs (AMD EPYC).", "r²SCAN single point in our DFT code (164 atoms): 114 s on 16 vCPUs (AMD EPYC)."]}